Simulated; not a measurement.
{"series": "Ions by the loss of Br from SiFₙBr, in the gas", "what_changes": "the number of F ligands, n", "about": "These values are gathered from the members' own records, and the series may have further members that aren't given here. A pair of members is compared in the methods that have both. The methods disagree on it if two put it in opposite orders, each by more than any stated margin, and it's otherwise too close to tell if one is within that margin. Signs are counted likewise. A percentage is null where the mean size is within the margin. Agreement between methods doesn't show that they're right.", "quantities": [{"quantity": "the threshold at 0 K of dissociative attachment, with the electron on what is lost, in eV", "methods_and_checks": ["A threshold is the least energy that an electron has to bring for the parts at rest, with no barrier or resonance calculated, and a negative one means that the step gives out energy. Single points in PySCF, in a triple-zeta basis with diffuse functions (quadruple zeta for CCSD(T)), on ωB97X-D3(BJ) structures, with a shared spin–orbit shift and, unless the value is vertical, zero-point energy. A member may never have been made. Each ion has the lowest form that any start reached. Other isomers weren't searched for, and may lie lower. Thresholds of attachment aren't checked against measurements."], "members": [{"member": "e⁻ + SiBr → Si + Br⁻", "ωB97M-V": 0.5, "PBE0-D3(BJ)": 0.54, "r²SCAN-D4": 0.52, "B2GP-PLYP-D3(BJ)": 0.47, "CCSD(T)": 0.41}, {"member": "e⁻ + SiFBr → SiF + Br⁻", "ωB97M-V": 0.7, "PBE0-D3(BJ)": 0.65, "r²SCAN-D4": 0.65, "B2GP-PLYP-D3(BJ)": 0.63, "CCSD(T)": 0.61}, {"member": "e⁻ + SiF2Br → SiF2 + Br⁻", "ωB97M-V": -1.54, "PBE0-D3(BJ)": -1.14, "r²SCAN-D4": -1.01, "B2GP-PLYP-D3(BJ)": -1.3, "CCSD(T)": -1.41}, {"member": "e⁻ + SiF3Br → SiF3 + Br⁻", "ωB97M-V": 1.02, "PBE0-D3(BJ)": 0.9, "r²SCAN-D4": 0.85, "B2GP-PLYP-D3(BJ)": 0.94, "CCSD(T)": 0.99}], "agreement": {"margin": 0.05, "all methods": {"on_each_member's_sign": {"agree": 4, "disagree": 0}, "on_each_pair's_order": {"agree": 6, "disagree": 0}}, "PBE0-D3(BJ) against ωB97M-V": {"on_each_member's_sign": {"agree": 4, "disagree": 0}, "on_each_pair's_order": {"agree": 6, "disagree": 0}, "mean_difference": 0.0675, "mean_absolute_difference_as_percent_of_the_mean_size": 16.2, "mean_absolute_difference_in_changes_between_members_as_percent_of_their_mean_size": 20.9}, "r²SCAN-D4 against ωB97M-V": {"on_each_member's_sign": {"agree": 4, "disagree": 0}, "on_each_pair's_order": {"agree": 6, "disagree": 0}, "mean_difference": 0.0825, "mean_absolute_difference_as_percent_of_the_mean_size": 20.5, "mean_absolute_difference_in_changes_between_members_as_percent_of_their_mean_size": 27.5}, "B2GP-PLYP-D3(BJ) against ωB97M-V": {"on_each_member's_sign": {"agree": 4, "disagree": 0}, "on_each_pair's_order": {"agree": 6, "disagree": 0}, "mean_difference": 0.015, "mean_absolute_difference_as_percent_of_the_mean_size": 11.2, "mean_absolute_difference_in_changes_between_members_as_percent_of_their_mean_size": 12.7}, "CCSD(T) against ωB97M-V": {"on_each_member's_sign": {"agree": 4, "disagree": 0}, "on_each_pair's_order": {"agree": 6, "disagree": 0}, "mean_difference": -0.02, "mean_absolute_difference_as_percent_of_the_mean_size": 9.0, "mean_absolute_difference_in_changes_between_members_as_percent_of_their_mean_size": 9.1}}}, {"quantity": "the threshold at 0 K of dissociative ionisation, in eV", "methods_and_checks": ["A threshold is the least energy that an electron has to bring for the parts at rest, with no barrier or resonance calculated, and a negative one means that the step gives out energy. Single points in PySCF, in a triple-zeta basis with diffuse functions (quadruple zeta for CCSD(T)), on ωB97X-D3(BJ) structures, with a shared spin–orbit shift and, unless the value is vertical, zero-point energy. A member may never have been made. Each ion has the lowest form that any start reached. Other isomers weren't searched for, and may lie lower. The check that follows covers only the members that are marked as within it. On 16 measured thresholds of dissociative ionisation (of halomethanes, three hydrides and three carbonyls), ωB97M-V is off by a mean of 0.25 eV (2.1%), which passes the limit of 3% that was set beforehand, as do its trends."], "members": [{"member": "e⁻ + SiBr → Si⁺ + Br + 2 e⁻", "ωB97M-V": 11.62, "PBE0-D3(BJ)": 12.0, "r²SCAN-D4": 12.14, "B2GP-PLYP-D3(BJ)": 11.7, "CCSD(T)": 11.78}, {"member": "e⁻ + SiFBr → SiF⁺ + Br + 2 e⁻", "ωB97M-V": 11.09, "PBE0-D3(BJ)": 11.44, "r²SCAN-D4": 11.54, "B2GP-PLYP-D3(BJ)": 11.2, "CCSD(T)": 11.23}, {"member": "e⁻ + SiF2Br → SiF2⁺ + Br + 2 e⁻", "ωB97M-V": 12.48, "PBE0-D3(BJ)": 12.73, "r²SCAN-D4": 12.76, "B2GP-PLYP-D3(BJ)": 12.57, "CCSD(T)": 12.62}, {"member": "e⁻ + SiF3Br → SiF3⁺ + Br + 2 e⁻", "ωB97M-V": 13.25, "PBE0-D3(BJ)": 13.4, "r²SCAN-D4": 13.42, "B2GP-PLYP-D3(BJ)": 13.28, "CCSD(T)": 13.32}], "agreement": {"margin": 0.05, "all methods": {"on_each_member's_sign": {"agree": 4, "disagree": 0}, "on_each_pair's_order": {"agree": 6, "disagree": 0}}, "PBE0-D3(BJ) against ωB97M-V": {"on_each_member's_sign": {"agree": 4, "disagree": 0}, "on_each_pair's_order": {"agree": 6, "disagree": 0}, "mean_difference": 0.283, "mean_absolute_difference_as_percent_of_the_mean_size": 2.3, "mean_absolute_difference_in_changes_between_members_as_percent_of_their_mean_size": 10.8}, "r²SCAN-D4 against ωB97M-V": {"on_each_member's_sign": {"agree": 4, "disagree": 0}, "on_each_pair's_order": {"agree": 6, "disagree": 0}, "mean_difference": 0.355, "mean_absolute_difference_as_percent_of_the_mean_size": 2.9, "mean_absolute_difference_in_changes_between_members_as_percent_of_their_mean_size": 16.6}, "B2GP-PLYP-D3(BJ) against ωB97M-V": {"on_each_member's_sign": {"agree": 4, "disagree": 0}, "on_each_pair's_order": {"agree": 6, "disagree": 0}, "mean_difference": 0.0775, "mean_absolute_difference_as_percent_of_the_mean_size": 0.6, "mean_absolute_difference_in_changes_between_members_as_percent_of_their_mean_size": 3.4}, "CCSD(T) against ωB97M-V": {"on_each_member's_sign": {"agree": 4, "disagree": 0}, "on_each_pair's_order": {"agree": 6, "disagree": 0}, "mean_difference": 0.127, "mean_absolute_difference_as_percent_of_the_mean_size": 1.1, "mean_absolute_difference_in_changes_between_members_as_percent_of_their_mean_size": 3.7}}}, {"quantity": "the threshold at 0 K of dissociative attachment, with the electron on what remains, in eV", "methods_and_checks": ["A threshold is the least energy that an electron has to bring for the parts at rest, with no barrier or resonance calculated, and a negative one means that the step gives out energy. Single points in PySCF, in a triple-zeta basis with diffuse functions (quadruple zeta for CCSD(T)), on ωB97X-D3(BJ) structures, with a shared spin–orbit shift and, unless the value is vertical, zero-point energy. A member may never have been made. Each ion has the lowest form that any start reached. Other isomers weren't searched for, and may lie lower. Thresholds of attachment aren't checked against measurements."], "members": [{"member": "e⁻ + SiBr → Si⁻ + Br", "ωB97M-V": 2.45, "PBE0-D3(BJ)": 2.36, "r²SCAN-D4": 2.32, "B2GP-PLYP-D3(BJ)": 2.45, "CCSD(T)": 2.26}, {"member": "e⁻ + SiFBr → SiF⁻ + Br", "ωB97M-V": 3.19, "PBE0-D3(BJ)": 2.96, "r²SCAN-D4": 2.95, "B2GP-PLYP-D3(BJ)": 3.1, "CCSD(T)": 3.04}, {"member": "e⁻ + SiF2Br → SiF2⁻ + Br", "ωB97M-V": 1.49, "PBE0-D3(BJ)": 1.67, "r²SCAN-D4": 1.82, "B2GP-PLYP-D3(BJ)": 1.67, "CCSD(T)": 1.6}, {"member": "e⁻ + SiF3Br → SiF3⁻ + Br", "ωB97M-V": 1.7, "PBE0-D3(BJ)": 1.87, "r²SCAN-D4": 2.02, "B2GP-PLYP-D3(BJ)": 1.86, "CCSD(T)": 1.86}], "agreement": {"margin": 0.05, "all methods": {"on_each_member's_sign": {"agree": 4, "disagree": 0}, "on_each_pair's_order": {"agree": 6, "disagree": 0}}, "PBE0-D3(BJ) against ωB97M-V": {"on_each_member's_sign": {"agree": 4, "disagree": 0}, "on_each_pair's_order": {"agree": 6, "disagree": 0}, "mean_difference": 0.0075, "mean_absolute_difference_as_percent_of_the_mean_size": 7.6, "mean_absolute_difference_in_changes_between_members_as_percent_of_their_mean_size": 25.5}, "r²SCAN-D4 against ωB97M-V": {"on_each_member's_sign": {"agree": 4, "disagree": 0}, "on_each_pair's_order": {"agree": 6, "disagree": 0}, "mean_difference": 0.07, "mean_absolute_difference_as_percent_of_the_mean_size": 11.6, "mean_absolute_difference_in_changes_between_members_as_percent_of_their_mean_size": 36.9}, "B2GP-PLYP-D3(BJ) against ωB97M-V": {"on_each_member's_sign": {"agree": 4, "disagree": 0}, "on_each_pair's_order": {"agree": 6, "disagree": 0}, "mean_difference": 0.0625, "mean_absolute_difference_as_percent_of_the_mean_size": 4.9, "mean_absolute_difference_in_changes_between_members_as_percent_of_their_mean_size": 16.6}, "CCSD(T) against ωB97M-V": {"on_each_member's_sign": {"agree": 4, "disagree": 0}, "on_each_pair's_order": {"agree": 6, "disagree": 0}, "mean_difference": -0.0175, "mean_absolute_difference_as_percent_of_the_mean_size": 6.9, "mean_absolute_difference_in_changes_between_members_as_percent_of_their_mean_size": 22.4}}}]}